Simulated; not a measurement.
{"formula": "AcCl3", "space_group": "P6_3/m", "property": "point defect", "of": {"defect": "Zr on Ac's site"}, "method": {"name": "r²SCAN+rVV10 supercell at one k-point, searched from several starting structures in PBEsol, corrected for its size, and set against HSE06's band edges", "program": "VASP 6.6.1, with our DFT code for the band edges and the permittivity, and pydefect 0.10.1 for the correction", "known_error": "Twenty donors' levels were 0.15 eV from measured ones on average, but the seven deeper than 0.1 eV were 0.4 off and the worst 1.4; formation energies were 0.5 eV off for Schottky and Frenkel pairs, nearly all in halides, and a like calculation of neutral oxygen vacancies was 0.8 eV off."}, "notes": ["Charges from +2 to −3 were calculated, in a supercell of 48 atoms whose images lie 11.9 Å apart. There, at one mean-value k-point, away from Γ, VASP relaxed 26 defect structures with PBEsol, and then, with r²SCAN+rVV10, the best at each charge that the defect held. A relaxation stops, often at its first step in the second functional, once it is predicted to gain under 4 meV more in the first or 8 meV in the second, and that gain is counted. One that runs out of steps may have up to 50 meV left. The size correction (after Kumagai and Oba) uses a static permittivity of 7.0 to 9.3 by axis.", "Where Zr has a partly filled d or f shell, its levels are less sure, since r²SCAN misplaces such a shell.", "The remaining notes are on the crystal's structure and ground state.", "The gap of a halide in r²SCAN+rVV10 is typically 25 to 35% too narrow, by our tests."], "caution": "Some of these results are doubtful; see the notes after them.", "structure": {"cell": {"a": 7.615, "c": 4.553}, "sites": [["Ac", "2c", "1/3", "2/3", 0.25], ["Cl", "6h", 0.3861, 0.0867, 0.25]], "relaxed_in": "r²SCAN+rVV10", "starting_structure": "a measured one from the Crystallography Open Database"}, "values": {"host_band_gap_eV": 6.37, "stable_charges": [1, 0, -1, -2], "transition_levels": [{"charges": "+1/0", "above_valence_band_eV": 3.47, "below_conduction_band_eV": 2.91}, {"charges": "0/-1", "above_valence_band_eV": 5.01, "below_conduction_band_eV": 1.36}, {"charges": "-1/-2", "above_valence_band_eV": 6.01, "below_conduction_band_eV": 0.37}], "formation_energy_with_fermi_level_at_valence_band_top_eV": {"+2": -1.63, "+1": -2.09, "0": 1.38, "-1": 6.39, "-2": 12.39, "-3": 19.24}, "formation_energy_with_fermi_level_in_mid_gap_eV": 1.1, "growth_for_these_energies": {"favours_the_defect": "most", "chemical_potentials_from_elements_at_0_K_eV": {"Zr": -1.43, "Ac": -4.82}, "in_equilibrium_with": ["solid ZrCl₂ from the Materials Project", "solid ZrCl₄ from the Materials Project"]}, "unpaired_electrons": {"+1": 0, "0": 1, "-1": 2, "-2": 3}, "capture_of_a_carrier": {"charge_before": 0, "captures": "hole", "zero_phonon_line_eV": 3.47, "relaxation_energy_eV": 0.81, "mean_phonon_energy_meV": 25, "huang_rhys_factor": 32.9, "classical_barrier_to_nonradiative_capture_eV": 2.16, "emission_peak_if_radiative_eV": 2.65, "emission_width_at_300_K_eV": 0.5}}, "ground_state": {"method": "r²SCAN+rVV10", "program": "our DFT code", "energy_above_hull_meV_per_atom": 0, "magnetic_order": "none"}, "notes_on_the_results": {"notes": ["Aligned by the mean electrostatic potential, HSE06's valence-band top lies 0.57 eV below r²SCAN+rVV10's, and its conduction-band bottom 0.22 eV above r²SCAN+rVV10's, whose gap is 5.58 eV with the supercell's settings. These values leave out spin–orbit coupling, which narrows the ground state's gap by 0.05 eV. Unless it is said below, a deep level stays put while those edges move, so its depth changes by that edge's shift.", "At a charge of +1, it has 9 Cl at 2.73 to 2.78 Å, where Ac had 9 Cl at 3.02 to 3.04 Å. At a charge of 0, with one unpaired electron and 95% of the atoms' spin on one Zr, it has 8 Cl at 2.71 to 2.83 Å, where Ac had 9 Cl at 3.02 to 3.04 Å (of which 1 Cl is now 3.73 Å away), and lies 0.4 Å off the site. At a charge of −1, with two unpaired electrons and 96% of the atoms' spin on one Zr, it has 7 Cl at 2.67 to 3.24 Å, where Ac had 9 Cl at 3.02 to 3.04 Å (of which 2 Cl are now 3.66 to 3.70 Å away), and lies 0.6 Å off the site. At a charge of −2, with three unpaired electrons and 86% of the atoms' spin on one Zr, it has 6 Cl at 2.71 to 2.89 Å, where Ac had 9 Cl at 3.02 to 3.04 Å (of which 3 Cl are now 4.09 Å away), and lies 1.1 Å off the site.", "At a charge of 0 the defect can capture a hole from the valence-band top, which frees 3.47 eV. The atoms then move, by 6.7 amu^½ Å in mass-weighted distance, and give 0.81 eV to phonons, so the emission peaks at 2.65 eV. Of that relaxation, 0.34 eV is the correction for the cell's size, mostly for the ions' polarisation beyond it. The motion and its forces are only those within the cell. By the forces that set off that motion, the phonons' mean energy is 25 meV, and so the Huang–Rhys factor is 33. That makes the band 0.33 eV wide at half its height in the cold, and 0.50 eV at 300 K. The two states' parabolas cross 2.2 eV up, which is the classical barrier to capture without light. Any error in HSE06's gap passes into these energies. Stiff modes rule the phonons' mean energy, so the Huang–Rhys factor is a lower bound. This isn't the light of a transition within Zr's own d or f shells, which wasn't calculated. The hole is taken from its band's edge, though by this method it first traps itself in this crystal, by 0.78 eV, which would lower the zero-phonon line by as much. In our tests in GaN, this method's emission peaks were 0.15 to 0.9 eV too low.", "Cl₂ is taken as no richer than at 1000 K and 1 bar, and all else is at 0 K. With the Fermi level less than 2.09 eV above the valence-band top, or less than 0.17 eV below the conduction-band bottom, its energy is below zero, so it would form until it had pushed the Fermi level back.", "At a charge of +2, where it isn't stable, the last carriers may be the band's own, which only so small a cell holds near the defect. The size correction reaches 1.9 eV, so the energy at a charge of −3 is less sure. Each charge's spin was chosen at a k-point that splits degenerate levels, and in PBEsol unless another came close there, so a higher one may be the true one. Only the nearest neighbours are listed, so longer bonds may be left out. HSE06 often makes so wide a gap too narrow, by a few tenths of an eV or, in the widest, by over 2 eV, so levels may lie further from one edge or both than is given, and one just inside the true gap may be missed. The edges' error also passes into the formation energies of charged states, and of those with a shallow or localised carrier.", "The remaining notes are on the crystal's structure and ground state.", "Learned potentials relaxed some other structures of this formula and put them higher, and DFT didn't calculate them, so one may still be lower."]}, "run_times": {"this_property": ["Our DFT code, r²SCAN single point, 2 runs (8 atoms): 4 s (45 k-points) and 9 s (200 k-points) on 4 vCPUs (AMD EPYC).", "Our DFT code, r²SCAN single point with band energies, 3 runs (8 atoms): from 4 s (45 k-points, bands at 11 k-points) to 10 s (112 k-points, bands at 4 k-points) on 4 vCPUs (AMD EPYC), summing to 23 s.", "Our DFT code, HSE06 single point with band energies (8 atoms, 36 k-points, bands at 1 k-point): 40 s on 16 vCPUs (AMD EPYC).", "Our DFT code, r²SCAN DFPT Γ-point phonons, permittivity and Born charges with their ground state (8 atoms, 45 k-points, 96-point k-mesh for the field's response in a reduced basis, 640-point k-mesh for the sum of the electric susceptibility): 2.0 min on 16 vCPUs (AMD EPYC).", "pydefect, finite-size charge corrections, 30 runs: 2 s each on 4 vCPUs (Intel Xeon), summing to 60 s.", "Its runs, timed or not, include those on the perfect crystal, and any on an element, but not those behind its hull of competing phases."]}}